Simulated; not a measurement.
{"material": "amorphous SiO₂/largely crystalline HfO₂ with an oxide layer of 75% Pm and 25% Ce", "family": "dipole layers between amorphous silica and largely crystalline hafnia", "design": {"dopant": "Ce", "codopant": "Pm", "share": 75}, "added_cations_1e14_per_cm2": {"Ce": 1.81, "Pm": 5.44}, "method": "Learned potentials made this structure. NEP89 quenched the two films, and PET-MAD relaxed them, and then, with every mass set to 25 u, melted the middle of the stack at 5000 K, held it at 3200 K for 4.5 ps, cooled it to 1400 K in 9 ps and then to 100 K, and relaxed it. r²SCAN in our DFT code at 500 eV (PAW, Γ point, dipole correction) then relaxed it for up to 12 steps, towards 0.12 eV/Å. Atoms tagged 0 stayed where the potentials put them, and those tagged 2 moved as one body. The undoped stacks' and crystalline oxides' values were calculated beforehand in our DFT code, with the same PAW files. A threshold shift is the vacuum step of a blank, which is the same stack with a layer of HfO₂, less this stack's. The learned potential is poor for open 4f shells, so it melted La in place of Pm, and only the DFT relaxation tells the two apart. There Pm is trivalent, with its 4f electrons held in the core, so their levels are left out of the gap.", "check_against_measurements": "This method missed its check: for six elements, differences between mean shifts were 0.32 V off, where 0.25 was allowed and predicting no change gives 0.44. That supports a large change's direction, and not its size. The other quantities are unchecked. No measured shift was compared for Ce. No measured shift was compared for Pm.", "limits": "There is no silicon channel, gate metal or fixed charge, and the layer was put at the interface by hand. The potentials have no explicit long-range electrostatics. PET-MAD's energies favour large dipoles more than r²SCAN's do, so it probably exaggerates differences between layers. The slab's free faces can set its gap. The melt's height is fixed by an assumed volume for each oxide, which the added thickness mostly repeats.", "note": "This is one small glass. Its step scatters from glass to glass by 0.6 to 1.2 V, depending on the layer, so only the mean of many is a prediction. A state's shares are as our DFT code divides it among the atoms, and another division would give other shares.", "caution": "Some of these results are doubtful; see the notes after them.", "zero_of_the_shifts": "The blank only adds HfO₂ to HfO₂, which should shift nothing, yet its vacuum step lies 0.26 ± 0.05 V from that of the stack with no layer, for an unknown cause. So the zero of these shifts is unsure by about that much, and those from the blank were mostly more negative than the measured ones.", "threshold_shift_of_all_cells_V": {"mean": -0.546, "standard_error": 0.064, "cells": 127, "mean_from_the_stack_with_no_layer": -0.279}, "r2SCAN": {"vacuum_step_hafnia_less_silica_eV": -1.572, "slab_gap_eV": 1.051, "highest_filled_state_shares": {"O": 0.95, "Si": 0.03, "Hf": 0.0, "Pm": 0.02, "Ce": 0.0}, "lowest_empty_state_shares": {"O": 0.04, "Si": 0.0, "Hf": 0.0, "Pm": 0.0, "Ce": 0.96}, "threshold_shift_V": 0.305, "largest_force_left_eV_per_angstrom": 0.09, "dopants": {"Ce": {"effective_coordination_number": 5.79, "oxygen_bond_angstrom": 2.306, "share_of_its_oxygens_on_Si": 0.42, "share_of_its_oxygens_on_Hf": 0.75}, "Pm": {"effective_coordination_number": 5.19, "oxygen_bond_angstrom": 2.361, "share_of_its_oxygens_on_Si": 0.56, "share_of_its_oxygens_on_Hf": 0.52}}, "Si_O_Si_bridges": 38, "oxygens_on_one_Si": 20, "O_O_bonds": 0}, "structure_from_the_learned_potentials": {"cell_angstrom": [10.5, 10.5, 29.0], "elements": "O O Si O O O O O O Si Si O Si Si Si O O O Si O O O Si O O O Si Si O O Si O O O Si O Si O O Si O O O O O Si O Si O Si Si O O Si Si Si O O O O O Si O O O O Si Si O O O O Hf O O Hf Hf O O Hf O O O Hf O O O O O O O O O Hf O O O Hf Hf O O Hf O Hf O O Hf O Hf O Hf O O O Hf O Hf Hf O O O O O Hf Hf O Hf Hf Hf Hf O O O O O O Hf O O O O Hf O O O O O Pm Ce O Ce O O Pm Pm O O Pm Pm O O Pm O O O", "tags": "011110111000001011111011111000010110111000100010011000110110111011010101211221211111222112112222112221111222212121111222221121121111112211222222111111111111111111111", "positions_angstrom": [[4.499, 5.243, 7.861], [2.146, 2.441, 9.178], [6.062, 1.926, 14.979], [3.99, 10.127, 18.125], [2.108, 7.62, 11.638], [5.368, 9.921, 7.691], [4.51, 7.498, 12.797], [10.19, 8.228, 12.073], [8.38, 6.006, 10.994], [0.792, 3.009, 8.512], [7.914, 2.068, 6.237], [8.447, 5.785, 8.37], [2.76, 0.124, 5.497], [0.438, 2.083, 5.727], [8.893, 6.729, 9.616], [2.792, 8.955, 5.083], [1.63, 3.908, 14.039], [8.3, 8.21, 9.606], [9.068, 2.796, 13.916], [6.246, 5.126, 9.878], [0.624, 5.614, 12.254], [0.823, 3.657, 5.342], [3.525, 6.77, 11.737], [5.878, 0.922, 9.701], [7.173, 8.205, 13.857], [8.744, 0.874, 10.544], [2.993, 2.716, 10.494], [3.788, 9.513, 7.884], [1.086, 4.467, 7.793], [6.609, 2.054, 5.232], [2.963, 7.455, 5.914], [4.044, 6.48, 10.225], [4.731, 3.863, 5.607], [7.844, 3.408, 10.997], [4.699, 5.175, 9.476], [4.02, 1.155, 5.078], [1.804, 4.509, 12.571], [9.121, 4.362, 14.057], [6.454, 5.211, 12.557], [8.201, 5.135, 6.913], [9.337, 1.757, 5.484], [6.716, 5.608, 6.344], [9.639, 2.303, 12.459], [8.079, 3.522, 6.941], [2.84, 0.066, 7.116], [6.01, 0.874, 8.107], [4.077, 3.832, 10.11], [5.057, 2.26, 5.764], [9.622, 5.495, 6.143], [9.119, 2.391, 10.875], [4.648, 0.18, 10.522], [3.342, 8.028, 7.391], [1.396, 0.926, 5.036], [5.08, 5.308, 6.332], [8.474, 8.517, 14.808], [7.627, 5.753, 17.028], [7.493, 1.018, 7.428], [3.672, 1.366, 11.072], [3.18, 5.34, 12.408], [1.676, 6.366, 5.931], [0.04, 6.76, 9.882], [7.217, 4.892, 11.167], [10.129, 2.996, 9.678], [4.261, 6.503, 5.534], [3.718, 9.742, 9.525], [9.897, 2.044, 15.149], [0.707, 5.04, 6.28], [0.547, 7.037, 11.401], [0.707, 1.94, 7.309], [1.927, 3.246, 11.584], [5.08, 1.998, 7.377], [7.512, 2.234, 14.28], [9.058, 4.665, 22.424], [5.551, 10.289, 20.349], [2.15, 4.399, 16.565], [3.806, 2.078, 23.53], [7.306, 2.079, 23.532], [5.576, 2.165, 19.634], [5.556, 6.027, 23.905], [3.377, 6.056, 16.31], [2.002, 10.173, 20.112], [8.945, 4.846, 16.987], [8.876, 4.867, 20.207], [8.969, 8.765, 18.609], [0.302, 8.802, 22.148], [9.059, 3.223, 23.954], [3.806, 8.801, 22.146], [4.49, 5.314, 14.924], [5.592, 2.963, 16.136], [3.81, 6.079, 21.946], [10.31, 10.303, 18.022], [4.758, 1.715, 14.055], [7.301, 8.8, 22.147], [9.051, 9.914, 22.432], [7.304, 6.081, 21.946], [9.052, 0.779, 23.904], [2.052, 7.382, 19.882], [0.283, 6.41, 19.849], [5.554, 9.917, 22.435], [7.311, 3.551, 22.138], [2.055, 3.22, 23.948], [0.302, 1.0, 19.789], [7.717, 2.241, 17.948], [5.388, 3.364, 18.073], [7.346, 10.105, 18.341], [0.307, 6.082, 21.945], [5.559, 4.667, 22.423], [5.555, 0.782, 23.911], [0.303, 7.324, 23.535], [9.084, 10.096, 20.277], [3.805, 7.325, 23.534], [8.945, 7.427, 20.144], [9.05, 8.469, 23.959], [5.531, 4.978, 20.364], [9.218, 3.572, 18.658], [0.398, 4.886, 18.587], [7.153, 6.205, 19.902], [0.305, 2.078, 23.528], [2.054, 6.025, 23.901], [3.809, 3.549, 22.136], [2.055, 0.778, 23.902], [0.302, 0.83, 21.945], [6.785, 4.894, 18.16], [7.294, 0.976, 19.831], [7.301, 7.325, 23.536], [9.695, 7.456, 14.826], [2.074, 3.665, 18.638], [2.054, 9.912, 22.43], [5.885, 6.404, 14.039], [3.851, 6.29, 19.808], [1.943, 7.185, 15.534], [9.078, 2.13, 20.121], [0.334, 2.42, 18.185], [3.562, 2.295, 17.926], [3.812, 0.83, 21.947], [2.054, 8.468, 23.957], [3.815, 0.896, 19.742], [6.354, 0.433, 15.635], [7.302, 0.831, 21.948], [0.307, 3.55, 22.134], [5.552, 8.472, 23.964], [2.058, 4.664, 22.423], [9.055, 6.027, 23.903], [5.557, 3.225, 23.949], [7.641, 7.118, 17.968], [3.712, 7.33, 17.903], [2.546, 10.458, 14.744], [1.931, 8.893, 18.012], [5.577, 8.745, 17.652], [2.082, 2.147, 20.018], [8.61, 0.739, 16.329], [4.987, 7.95, 15.668], [9.192, 9.914, 14.267], [4.745, 9.724, 14.012], [8.057, 9.474, 11.412], [7.094, 6.036, 15.588], [8.21, 8.964, 16.371], [0.928, 8.917, 14.018], [2.814, 2.325, 15.295], [3.962, 4.863, 18.245], [0.036, 7.578, 18.136], [0.112, 5.358, 15.379], [5.407, 9.935, 11.724], [2.258, 4.874, 20.292], [5.589, 7.48, 19.658]]}, "structure_after_r2SCAN": {"cell_angstrom": [10.5, 10.5, 29.0], "elements": "O O Si O O O O O O Si Si O Si Si Si O O O Si O O O Si O O O Si Si O O Si O O O Si O Si O O Si O O O O O Si O Si O Si Si O O Si Si Si O O O O O Si O O O O Si Si O O O O Hf O O Hf Hf O O Hf O O O Hf O O O O O O O O O Hf O O O Hf Hf O O Hf O Hf O O Hf O Hf O Hf O O O Hf O Hf Hf O O O O O Hf Hf O Hf Hf Hf Hf O O O O O O Hf O O O O Hf O O O O O Pm Ce O Ce O O Pm Pm O O Pm Pm O O Pm O O O", "tags": "011110111000001011111011111000010110111000100010011000110110111011010101211221211111222112112222112221111222212121111222221121121111112211222222111111111111111111111", "positions_angstrom": [[4.499, 5.243, 7.861], [2.176, 2.467, 9.14], [6.003, 2.003, 14.756], [3.799, 10.003, 17.764], [2.063, 7.718, 11.534], [5.368, 9.921, 7.691], [4.436, 7.656, 12.697], [10.155, 8.313, 11.937], [8.444, 5.986, 10.96], [0.792, 3.009, 8.512], [7.914, 2.068, 6.237], [8.447, 5.785, 8.37], [2.76, 0.124, 5.497], [0.438, 2.083, 5.727], [8.86, 6.761, 9.577], [2.792, 8.955, 5.083], [1.558, 3.985, 13.906], [8.185, 8.202, 9.588], [8.992, 2.856, 13.726], [6.28, 5.191, 9.807], [0.597, 5.701, 12.106], [0.823, 3.657, 5.342], [3.485, 6.872, 11.645], [5.85, 0.989, 9.687], [7.273, 8.252, 13.528], [8.656, 0.87, 10.496], [3.019, 2.756, 10.451], [3.788, 9.513, 7.884], [1.086, 4.467, 7.793], [6.609, 2.054, 5.232], [2.963, 7.455, 5.914], [4.052, 6.528, 10.171], [4.731, 3.863, 5.607], [7.804, 3.41, 10.942], [4.722, 5.206, 9.459], [4.02, 1.155, 5.078], [1.772, 4.604, 12.451], [9.064, 4.419, 13.839], [6.398, 5.285, 12.433], [8.201, 5.135, 6.913], [9.337, 1.757, 5.484], [6.716, 5.608, 6.344], [9.655, 2.329, 12.339], [8.079, 3.522, 6.941], [2.84, 0.066, 7.116], [6.01, 0.874, 8.107], [4.13, 3.86, 10.121], [5.057, 2.26, 5.764], [9.622, 5.495, 6.143], [9.07, 2.377, 10.787], [4.648, 0.226, 10.502], [3.342, 8.028, 7.391], [1.396, 0.926, 5.036], [5.08, 5.308, 6.332], [8.538, 8.468, 14.545], [7.543, 5.713, 16.71], [7.493, 1.018, 7.428], [3.651, 1.393, 11.061], [3.14, 5.464, 12.361], [1.676, 6.366, 5.931], [0.018, 6.862, 9.747], [7.236, 4.917, 11.094], [10.108, 2.98, 9.636], [4.261, 6.503, 5.534], [3.724, 9.758, 9.53], [9.768, 2.11, 15.003], [0.707, 5.04, 6.28], [0.509, 7.124, 11.259], [0.707, 1.94, 7.309], [1.932, 3.334, 11.492], [5.08, 1.998, 7.377], [7.429, 2.302, 14.009], [8.947, 4.44, 22.07], [5.442, 10.054, 19.938], [1.978, 4.244, 16.314], [3.695, 1.853, 23.176], [7.195, 1.854, 23.178], [5.45, 1.969, 19.33], [5.444, 5.802, 23.55], [3.194, 5.869, 16.097], [1.892, 9.954, 19.787], [8.848, 4.783, 16.727], [8.739, 4.687, 19.858], [8.915, 8.621, 18.275], [0.191, 8.576, 21.794], [8.948, 2.998, 23.6], [3.695, 8.576, 21.791], [4.528, 5.457, 14.815], [5.591, 3.029, 15.924], [3.699, 5.854, 21.592], [10.303, 10.124, 17.708], [4.645, 1.774, 13.903], [7.19, 8.574, 21.792], [8.94, 9.688, 22.077], [7.193, 5.856, 21.592], [8.941, 0.554, 23.55], [1.953, 7.19, 19.552], [0.157, 6.238, 19.52], [5.443, 9.692, 22.08], [7.2, 3.325, 21.784], [1.944, 2.995, 23.593], [0.212, 0.806, 19.452], [7.597, 2.151, 17.667], [5.282, 3.303, 17.866], [7.304, 10.014, 18.006], [0.196, 5.856, 21.59], [5.448, 4.442, 22.069], [5.444, 0.557, 23.556], [0.192, 7.099, 23.18], [8.995, 9.921, 19.937], [3.694, 7.1, 23.18], [8.85, 7.261, 19.823], [8.939, 8.244, 23.604], [5.442, 4.716, 19.97], [9.139, 3.407, 18.333], [0.294, 4.712, 18.288], [7.055, 6.053, 19.567], [0.194, 1.852, 23.174], [1.943, 5.8, 23.546], [3.698, 3.324, 21.782], [1.944, 0.553, 23.547], [0.191, 0.605, 21.591], [6.598, 4.886, 17.756], [7.203, 0.849, 19.502], [7.19, 7.1, 23.181], [9.744, 7.405, 14.583], [1.955, 3.48, 18.332], [1.943, 9.687, 22.075], [5.862, 6.547, 13.84], [3.739, 6.119, 19.497], [1.865, 7.12, 15.304], [8.994, 1.958, 19.8], [0.236, 2.24, 17.876], [3.478, 2.188, 17.551], [3.701, 0.605, 21.593], [1.943, 8.243, 23.603], [3.712, 0.722, 19.393], [6.327, 0.484, 15.345], [7.191, 0.606, 21.594], [0.196, 3.325, 21.78], [5.44, 8.246, 23.609], [1.947, 4.439, 22.069], [8.944, 5.802, 23.548], [5.446, 3.0, 23.595], [7.537, 7.058, 17.688], [3.649, 7.211, 17.573], [2.487, 10.44, 14.481], [1.848, 8.687, 17.801], [5.486, 8.676, 17.464], [2.002, 1.94, 19.687], [8.543, 0.658, 16.031], [5.154, 8.202, 15.438], [9.295, 9.894, 14.107], [4.693, 9.846, 13.862], [8.03, 9.462, 11.345], [7.184, 6.141, 15.257], [8.2, 8.89, 16.092], [0.977, 8.796, 13.819], [2.693, 2.241, 15.028], [3.788, 4.736, 17.952], [-0.049, 7.4, 17.811], [0.016, 5.333, 15.192], [5.454, 10.002, 11.693], [2.149, 4.678, 19.974], [5.467, 7.285, 19.407]]}, "notes_on_the_results": {"known_limit": "Where our DFT code holds a lanthanide's 4f shell in the core, it uses pslibrary's PAW files with an added f projector. That projector was set by agreement with VASP, so a repeat in VASP isn't wholly independent. "}, "run_times": ["melt and quench of 2 cells with the learned potential PET-MAD, 64 runs (165 atoms): 2,588 to 6,067 s each on 4 vCPUs (AMD EPYC, Intel Xeon).", "r²SCAN relaxation in our DFT code, 128 runs (165 atoms): 529 to 2,604 s each on 16 vCPUs (AMD EPYC, Intel Xeon).", "HSE06 single point in our DFT code, 4 runs (165 atoms): 817 to 1,322 s each on 16 vCPUs (AMD EPYC, Intel Xeon)."]}